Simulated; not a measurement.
{"film": "CoSi", "face": "CoSi(100)", "precursor": "CoCl2", "co_reactants": ["SiH3CH3"], "about": "A calculated cycle of thermal atomic layer deposition (ALD), in growth on one face of the film itself, so it says nothing of nucleation on another material. Its values are calculated, and use a measurement only where they say so. The precursor and the process may never have been tried, and volatility wasn't calculated. * marks an adsorbed species, (g) a gas and (s) a solid. Formulas show which atoms are joined, and no multiple bonds.", "caveat": "In rev-vdW-DF2's tests of this slab with Cl, CO and an adatom, a finer k-mesh than the energies' moved an energy of adsorption by up to 0.008 eV (0.5%), a wider cell (where the site was the same) by 0.005 eV (0.3%), and more held layers by 0.01 eV (0.7%), where the percentages are of those energies' mean size. The clean slab has no moment in rev-vdW-DF2, but r²SCAN+rVV10 has a magnetic state that is 20 meV an atom lower, which isn't used.", "series": ["Thermal ALD on CoSi(100) with SiH3CH3, in which the metal's precursor changes", "Thermal ALD on CoSi(100) from CoCl2, in which the co-reactant changes", "Thermal ALD from CoCl2 and SiH3CH3, in which the film or its face changes"], "conditions": "CoCl2 at 10 Pa for 2 s, then SiH3CH3 at 100 Pa for 10 s, each followed by 5 s in vacuum. Single CoCl2 units are in equilibrium with larger molecules, which are taken to land as such units with no barrier.", "method": {"slab": "The slab was cut from the crystal at rev-vdW-DF2's lattice (a = 4.419 Å), and is 7.5 Å thick, with its lowest 50% of atoms held and Co and Si outermost. In rev-vdW-DF2 it had the lowest surface energy, by only 1 to 3%, of 29 endings of 6 low-index faces that aren't polar, each in its smallest cell, at chemical potentials midway between those of the film's equilibria with its two neighbouring solids.", "dft": "Plane-wave PAW DFT in our DFT code. Each adsorbed fragment and each step was calculated alone on a slab about 11 to 14 Å wide. Learned potentials proposed poses and paths, and rev-vdW-DF2 gave the structures and the adsorbates' harmonic vibrations. r²SCAN+rVV10, optB88-vdW and RPBE are single points on those. optB88-vdW is close kin to rev-vdW-DF2, so their agreement shows little. RPBE has no dispersion, and can leave a molecule unbound on those structures, which acts as a false barrier to its landing, so its kinetics means little for bulky precursors. r²SCAN+rVV10 would make this slab a magnet, so for states with a moment it ran without spin, and rev-vdW-DF2's change with spin was added. ", "network": "The steps were listed by rule: the loss of each ligand, the scissions of small fragments, chosen transfers of H and of ligands, and the ways to volatile products. A step outside that list may be faster. A metal complex or silane that any of our cycles doses is taken only in the pose in which it lands, even where a step makes it on the face. Some have a form that is lower by 0.2 to about 2 eV, so such a step can be far too slow. No step here joins C* to C2*, which can matter. ", "rates": "Harmonic transition-state theory, on the adsorbates' own modes less a saddle's lowest, with those under 50 cm⁻¹ raised to that, and ideal gases with their full entropy. There's no tunnelling, and equivalent paths count once. Diffusion and a molecule's landing in its adsorbed state are assumed to have no barrier. An atom joins or leaves a solid, with no barrier, as a bare adatom. On a flat face a lone one usually lies well above the solid, so the last ligand may leave more easily at a real step or island. A metal atom can also do so with one of the face's O, as at a kink, and in a further run with one halogen. Either can give etching, which may or may not be real. Where DFT's layers of a compound film's own elements, or of Al or Zn, gather into islands, atoms also pass straight between those and the solids, which can speed etching as well as growth, though a step's values are a lone adatom's. Other atoms first have to leave theirs.", "simulation": "Our own mean-field rate equations, with 15 sites a nm² and nothing fitted to measurements, ran from the clean face for up to 100 cycles. Residues can go on building up for thousands, so even a growth that isn't marked as still changing may later fall, or stop. By-products never return, one with a metal, Si or B but no C or H leaves no faster than its vapour pressure in that functional allows (where it isn't also a reactant, and the calculated solids and 100 Pa of O2 can make it up; RPBE's is often many powers of ten above the others', and can give false etching), and the face keeps its structure. In a cycle, residues stay on top and block the face, and a solid that their chemical potentials favour is only noted. The precursor was also run by itself, on the steps that all its cycles on this face share, and once more with its metal's carbides, nitrides, oxides and phosphides free to grow and one atomic layer of the film within reach. Any carbon of its own can also become graphite, with no barrier, in a third such run, and in no other. In those three its own O, and its N except on a nitride, are crowded as its other fragments are. No other solid has a surface of its own, so the model can miss the growth of an oxide that ends a real window. The cycles ended sooner only where they repeated exactly, or were very slow to integrate. Any others are marked as still changing if their deposit varied by over 5% plus 0.005 atoms a nm² in the last 30, unless they swing. A swing's mean can depend on the time steps. The metal and each calculated compound of the film's two elements can grow, with no barrier to nucleation or to mixing, though a bare metal atom reaches a compound only through its pure solid, and one atomic layer of the earlier film can react in each cycle, or in the whole of a reactant's run by itself. Many windows rest on that depth. Si or B that nothing takes up stays adsorbed, so its dose limits itself by assumption. Bare foreign adatoms that are under 1e-20 a site name no solid, unless the face also holds islands of them, or bare carbon chains.", "crowding": "A fragment's binding weakens as in DFT's layers of it, or of one with the same two or more atoms other than H, and steeply beyond the densest, which a small cell can make too sharp for a large ligand. Any other, and NH3, is raised by the layer's spreading pressure times its van der Waals footprint, and if it's volatile by at most its binding. Any attraction in DFT's layers is left out, unless single atoms gather into islands. A gas with a calculated vapour pressure counts as volatile above 1e-4 Pa, a sharp switch that can itself start or stop the growth. Only this cycle's own layers lend their curves, so another cycle on this face may crowd the same fragment differently. A molecule that may lie on top of the layer takes almost no room, so one that evaporates slowly can pile up past a layer. A metal complex's saddle is raised as its reactants are, and any other by the mean of its two sides. There are no hydrogen bonds between unlike species, so NH3 and H2O are hindered too much. In 5678 of our rev-vdW-DF2 calculations of a fragment or a saddle in a layer of another, made after this rule was chosen, the mean rise was 0.52 eV, and 0.80 eV by this rule, whose mean error was 0.50 eV (77% of the rises' mean size). 40% of those layers were of O, CO, Cl or F, and 75% on pure metals. A full layer can jam, since a step's products need their whole size in it, which can give a false lack of growth. Growth can be very sensitive to those sizes: making one residue 7% smaller cut one cycle's a hundredfold, and giving fragments that differ only in H their own sizes, in place of one, moved some onsets by over 200 K, in several functionals alike. The model also assumes that H crowds only H, that bare metal atoms crowd only each other, that a co-reactant's own O, N, halogen, Si, B, Al or Zn species crowd only each other (but for O beside a halide or oxide precursor), and that all the rest crowd each other. In DFT's layers those groups do crowd each other. The assumption stands in for a real layer's defects and for reactions on top of it, so the groups' amounts can add up to more than a real face holds. One further run has a single group."}, "checks_against_measurements": ["This model missed our pass mark against published processes (70% of each outcome right, and temperatures within 50 K, better than guessing their median and 75% in order). So did an earlier version, whose cases guided its changes. It ran at its own doses, on flat faces, and is fitted to no case, but wasn't built blind to any. Growth counted, self-limited or not, at any temperature that the paper tried, unless one foreign solid stayed favoured. The figures are rev-vdW-DF2's. Its new cases are too few for a pass. Of 6 processes that grew the metal, it grew it in 3, but all of those are just old cases with one more dose. In 6 that grew an oxide or a nitride, it grew no metal, but nothing else either. For 7 precursors, its temperatures of decomposition were a mean 219 K from the published ones (42% of the absolute temperature; +162 K with its sign), or 120 K (23%; +40 K) if their carbon can become graphite, against 85 K for guessing their median. Many of the published ones are only upper bounds, and one is disputed. On the old cases, which are no test of the changes, it grew the metal in 19 of the 24 that did (RPBE in 4, and rev-vdW-DF2 in 2 if every adsorbate crowds every other), and wrongly in 3 of the 11 that didn't. It was off by 78 K (16%; +58 K) in 18 lowest reported temperatures of growth, against 47 K for guessing, and by 267 K (50%; +255 K) in 8 of decomposition, or 126 K (24%; +37 K) with graphite, against 86 K. Temperatures outside 50 to 650 °C count as those ends, and without graphite 9 of the 15 precursors didn't decompose below 650 °C. Most of the processes that grew the metal burn the ligands of Ru, Rh or Ir, and none confirms the model's growth from a chloride, or of a silicide or an aluminide.", "Against the tabulated enthalpies of 26 whole reactions of 12 precursors (halides, carbonyls and RuO₄), for each molecule of precursor, the mean absolute error was 1.57 eV (47% of the mean size) in rev-vdW-DF2, 1.59 (47%) in r²SCAN+rVV10, 1.94 (57%) in optB88-vdW and 1.76 (52%) in RPBE. Every one was too far uphill in every method, so the methods' spread doesn't show this error. VASP repeated three of them in all but RPBE, and was a further 0.05 to 0.36 eV uphill (2% to 13% of the error). In rev-vdW-DF2, 93 differences between them of over 0.3 eV (5.1 on average) were 15% off, and 95% had the right sign. So rev-vdW-DF2 missed our pass mark (0.5 eV and 15%). For 3 that burn two precursors' ligands, the mean absolute error was 5.53 eV (8.9% of the mean size) in rev-vdW-DF2, 4.46 (7.1%) in r²SCAN+rVV10, 5.67 (9.1%) in optB88-vdW and 4.88 (7.8%) in RPBE. So rev-vdW-DF2 missed our pass mark (the same).", "Against 15 barriers of small molecules on Ru, Rh, Ir and NiAl, derived from measurements (three are those of functionals that match molecular beams, one of them RPBE), the mean absolute error was 0.41 eV (46% of the mean size) in rev-vdW-DF2, 0.50 (55%) in r²SCAN+rVV10, 0.35 (39%) in optB88-vdW and 0.16 (18%) in RPBE. On average rev-vdW-DF2 put the 7 from the gas 0.56 eV (77%) too low, the 5 splittings on the surface 0.29 eV (31%) too low and the 3 recombinations 0.28 eV (22%) too high. In rev-vdW-DF2, 29 differences between them of over 0.2 eV (0.87 on average) were 58% off, and 86% had the right sign. So rev-vdW-DF2 missed our pass mark (0.2 eV and 25%, with differences under 50% off and 85% right in sign). RPBE met it. Trends between faces are barely tested. No measured case had a halogen, a precursor or a large ligand, or was on Mo or a silicide.", "Against 9 binding energies of H, O and small molecules on Ru, Rh and Ir, derived from measurements, the mean absolute error was 0.33 eV (29% of the mean size) in rev-vdW-DF2, 0.49 (43%) in r²SCAN+rVV10, 0.33 (29%) in optB88-vdW and 0.29 (25%) in RPBE. In rev-vdW-DF2, all of them were too strong. RPBE's error is mostly that of NH₃ and two alkanes, which it binds too weakly or not at all. In rev-vdW-DF2, 7 differences between them of over 0.2 eV (0.61 on average) were 25% off, and 100% had the right sign. So rev-vdW-DF2 missed our pass mark (0.2 eV and 25%, with differences under 50% off and 85% right in sign). Trends between faces are barely tested. No measured case had a halogen, a precursor or a large ligand, or was on Mo or a compound."], "this_network": {"fragments": 46, "steps": {"with a saddle": 70, "dropped, since a fragment of theirs falls apart by itself": 1}, "layers": 12}, "how_steps_are_given": "Each functional's list is the reaction energy and the barrier (electronic, in eV), and log10 of the rate constant per second at 200, 300 and 400 °C. All are for the bare face, and count from reactants that lie apart, so crowding changes them. A rate is the constant times each reactant's coverage, and a landing's is for one site at its dose's pressure. The bonds and the prefactor are rev-vdW-DF2's, and the prefactor goes with the electronic barrier at 300 °C. The lists of fastest steps rank only scissions, chosen transfers and desorption, and not additions or most other reverse steps, which may be faster.", "cycle": {"simulation": "rev-vdW-DF2's at 250 °C", "outcome": "self-limited growth, off the film's composition, with solid C favoured; a dose converts or removes nearly all of the main solid within reach, so the amounts may depend on that assumed depth", "its last cycle's balance for each Co atom, to two figures, without traces but with side reactions, which an endless supply of gas can make huge": "0.52 [CoCl2]2(g) + 2.9 SiH3CH3(g) → CoSi2(s) + 0.19 SiCl3CH3(g) + 0.084 SiHCl3(g) + 0.59 SiCl2(g) + 1.3 C2H4(g) + 5.6 H2(g)", "route": "One closed route along that cycle's net flows, for one unit of CoSi2. Others run beside it, so its net reaction needn't be the balance.", "net": {"reaction": "1/2 [CoCl2]2(g) + 3 SiH3CH3(g) → CoSi2(s) + SiCl2(g) + 3/2 C2H4(g) + 6 H2(g)", "electronic energy, and free energy at 200, 300 and 400 °C with each gas at 1 bar, in eV": {"rev-vdW-DF2": [0.09, -2.92, -3.44, -3.97], "r²SCAN+rVV10": [1.41, -1.59, -2.11, -2.64], "optB88-vdW": [0.49, -2.51, -3.03, -3.57], "RPBE": [0.93, -2.07, -2.59, -3.12]}, "agreement": "The functionals agree on the sign at 300 °C, where they differ by up to 1.33 eV, or 48% of its mean size.", "by_other_methods": {"about": "Enthalpy at 298 K, partly from measurement. The gases and the solid's free atoms are in each method, in Gaussians, with rev-vdW-DF2's vibrations. The atoms condense by their elements' measured enthalpies of sublimation (CRC Handbook, 2000), and a compound forms from its elements in rev-vdW-DF2. It has no spin–orbit coupling, whose lowering of a heavy atom would put deposition further downhill. No rate or simulation uses it. Against the tabulated enthalpies of 12 reductions of gaseous halides and oxides by H₂, the mean absolute error was 0.46 eV (20% of the mean size) in ωB97M-V, 0.55 (23%) in ωB97M(2) and 0.35 (15%) in CCSD(T). So ωB97M-V missed our pass mark (0.5 eV and 15%). On the 26 reactions by which the slabs' methods were checked, the mean absolute error was 0.72 eV (21% of the mean size) in ωB97M-V, 0.85 (25%) in ωB97M(2) and 0.32 (9.4%) in CCSD(T). On the 3 that burn ligands, the mean absolute error was 1.68 eV (2.7% of the mean size) in ωB97M-V, 1.68 (2.7%) in ωB97M(2) and 0.32 (2.1%) in CCSD(T) (on the 1 that gave a value). No scored case had Rh or Ir. The double hybrid ωB97M(2) can break down on Ni and Co complexes: it gives 4.0 eV for Ni(CO)4 → Ni + 4 CO, over twice CCSD(T)'s 1.9. No scored case had Co.", "enthalpy_at_25_°C_eV": {"ωB97M-V": 0.61, "ωB97M(2)": 0.75}}}, "doses": [{"dose": "CoCl2", "sum": "1/2 [CoCl2]2(g) + 2 Si* → CoSi(s) + SiCl2(g)", "steps": [{"step": "[CoCl2]2(g) → 2 CoCl2*", "times": "1/2", "rev-vdW-DF2": [-6.4, 0.0, 3.7, 3.6, 3.3], "r²SCAN+rVV10": [-5.46, 0.0, 3.7, 3.5, 2.7], "optB88-vdW": [-6.22, 0.0, 3.7, 3.6, 3.1], "RPBE": [-4.17, 0.0, 3.1, 1.4, 0.1]}, {"step": "CoCl2* + Si* → CoCl* + SiCl*", "note": "Its top is the highest of several saddles.", "rev-vdW-DF2": [0.44, 0.44, 8.8, 9.7, 10.3], "r²SCAN+rVV10": [0.62, 0.62, 6.9, 8.1, 9.0], "optB88-vdW": [0.41, 0.41, 9.0, 9.9, 10.5], "RPBE": [0.32, 0.32, 10.1, 10.8, 11.3], "bonds_at_the_saddle": "Co–Cl 3.08 Å, Cl–Si 2.11 Å", "log10_prefactor": 13.5}, {"step": "CoCl* → Co* + Cl*", "rev-vdW-DF2": [0.78, 0.8, 4.3, 5.8, 6.8], "r²SCAN+rVV10": [0.9, 0.92, 3.1, 4.7, 5.9], "optB88-vdW": [0.78, 0.79, 4.4, 5.8, 6.9], "RPBE": [0.73, 0.74, 4.9, 6.3, 7.2], "bonds_at_the_saddle": "Co–Cl 3.19 Å", "log10_prefactor": 12.8}, {"step": "SiCl* + Cl* → SiCl2*", "rev-vdW-DF2": [0.06, 0.29, 9.2, 9.8, 10.2], "r²SCAN+rVV10": [-0.01, 0.22, 10.1, 10.5, 10.8], "optB88-vdW": [0.06, 0.28, 9.3, 9.9, 10.2], "RPBE": [0.01, 0.2, 10.2, 10.6, 10.9], "bonds_at_the_saddle": "Cl–Si 3.58 Å", "log10_prefactor": 12.4}, {"step": "SiCl2* → SiCl2(g)", "rev-vdW-DF2": [2.42, 2.42, -7.8, -3.5, -0.5], "r²SCAN+rVV10": [2.89, 2.89, -12.8, -7.6, -4.0], "optB88-vdW": [2.29, 2.29, -6.4, -2.4, 0.5], "RPBE": [1.55, 1.55, 1.5, 4.1, 6.0], "log10_prefactor": 17.8}, {"step": "Co* → Co(s)", "note": "r²SCAN+rVV10's energy is left out, since the adatom's borrowed change with spin wouldn't cancel against the solid's own. That functional's simulation still uses it.", "reaction_energy_eV": {"rev-vdW-DF2": -1.12, "optB88-vdW": -1.08, "RPBE": -0.96}}, {"step": "1/2 Co(s) + Si* → 1/2 CoSi2(s)", "times": "2", "reaction_energy_eV": {"rev-vdW-DF2": -0.59, "r²SCAN+rVV10": -0.55, "optB88-vdW": -0.58, "RPBE": -0.57}}, {"step": "CoSi2(s) → CoSi(s) + Si*", "reaction_energy_eV": {"rev-vdW-DF2": 0.09, "r²SCAN+rVV10": 0.16, "optB88-vdW": 0.17, "RPBE": 0.09}}]}, {"dose": "SiH3CH3", "sum": "CoSi(s) + 3 SiH3CH3(g) → CoSi2(s) + 3/2 C2H4(g) + 6 H2(g) + 2 Si*", "steps": [{"step": "SiH3CH3(g) → SiH3CH3*", "times": "3", "rev-vdW-DF2": [-1.22, 0.0, 5.1, 5.0, 5.0], "r²SCAN+rVV10": [-1.47, 0.0, 5.1, 5.0, 5.0], "optB88-vdW": [-1.11, 0.0, 5.1, 5.0, 5.0], "RPBE": [-0.52, 0.0, 5.1, 5.0, 5.0]}, {"step": "SiH3CH3* → SiH2CH3* + H*, with no saddle by assumption", "times": "3", "note": "Many starts of SiH3CH3* fell apart as they relaxed on the learned potential PET-MAD, so the simulation lets it split and rejoin with no saddle, beside any path that has one. DFT didn't test that.", "reaction_energy_eV": {"rev-vdW-DF2": -0.27, "r²SCAN+rVV10": -0.32, "optB88-vdW": -0.18, "RPBE": -0.16}}, {"step": "SiH2CH3* → SiHCH3* + H*", "times": "3", "rev-vdW-DF2": [-0.05, 0.13, 12.2, 12.4, 12.5], "r²SCAN+rVV10": [-0.12, 0.08, 12.7, 12.8, 12.8], "optB88-vdW": [0.0, 0.18, 11.7, 11.9, 12.1], "RPBE": [-0.06, 0.09, 12.6, 12.7, 12.8], "bonds_at_the_saddle": "Si–H 2.21 Å", "log10_prefactor": 13.5}, {"step": "SiHCH3* → SiCH3* + H*", "times": "3", "rev-vdW-DF2": [0.29, 0.29, 10.3, 10.9, 11.4], "r²SCAN+rVV10": [0.37, 0.37, 9.5, 10.2, 10.8], "optB88-vdW": [0.29, 0.29, 10.4, 11.0, 11.4], "RPBE": [0.28, 0.28, 10.5, 11.1, 11.5], "bonds_at_the_saddle": "Si–H 2.55 Å", "log10_prefactor": 13.5}, {"step": "SiCH3* → CH3* + Si*", "times": "3", "rev-vdW-DF2": [0.19, 0.9, 3.4, 5.0, 6.1], "r²SCAN+rVV10": [0.23, 1.08, 1.5, 3.4, 4.8], "optB88-vdW": [0.2, 0.88, 3.6, 5.2, 6.3], "RPBE": [0.33, 1.01, 2.2, 4.1, 5.3], "bonds_at_the_saddle": "C–Si 2.40 Å", "log10_prefactor": 13.0}, {"step": "CoSi(s) + Si* → CoSi2(s)", "reaction_energy_eV": {"rev-vdW-DF2": -0.09, "r²SCAN+rVV10": -0.16, "optB88-vdW": -0.17, "RPBE": -0.09}}, {"step": "CH3* → CH2* + H*", "times": "3", "rev-vdW-DF2": [0.46, 0.5, 8.5, 9.3, 9.9], "r²SCAN+rVV10": [0.53, 0.57, 7.9, 8.8, 9.4], "optB88-vdW": [0.46, 0.53, 8.2, 9.1, 9.7], "RPBE": [0.51, 0.57, 7.9, 8.8, 9.4], "bonds_at_the_saddle": "C–H 1.79 Å", "log10_prefactor": 13.8}, {"step": "2 CH2* → C2H4*", "times": "3/2", "rev-vdW-DF2": [-0.65, 0.44, 8.0, 8.8, 9.4], "r²SCAN+rVV10": [-0.63, 0.47, 7.7, 8.6, 9.2], "optB88-vdW": [-0.61, 0.5, 7.3, 8.3, 9.0], "RPBE": [-0.7, 0.47, 7.6, 8.5, 9.2], "bonds_at_the_saddle": "C–C 2.05 Å", "log10_prefactor": 12.7}, {"step": "C2H4* → C2H4(g)", "times": "3/2", "rev-vdW-DF2": [1.32, 1.32, 2.9, 5.2, 6.8], "r²SCAN+rVV10": [1.47, 1.47, 1.4, 3.9, 5.7], "optB88-vdW": [1.27, 1.27, 3.5, 5.7, 7.2], "RPBE": [0.69, 0.69, 9.6, 10.8, 11.5], "log10_prefactor": 16.8}, {"step": "2 H* → H2*", "times": "6", "rev-vdW-DF2": [-0.21, 0.22, 11.6, 12.0, 12.3], "r²SCAN+rVV10": [-0.26, 0.16, 12.2, 12.5, 12.7], "optB88-vdW": [-0.2, 0.26, 11.1, 11.6, 11.9], "RPBE": [-0.21, 0.26, 11.1, 11.6, 11.9], "bonds_at_the_saddle": "H–H 1.97 Å", "log10_prefactor": 13.9}, {"step": "H2* → H2(g)", "times": "6", "rev-vdW-DF2": [0.66, 0.66, 8.5, 9.6, 10.3], "r²SCAN+rVV10": [0.83, 0.83, 6.6, 8.0, 9.0], "optB88-vdW": [0.59, 0.59, 9.2, 10.2, 10.8], "RPBE": [0.44, 0.44, 10.8, 11.5, 11.9], "log10_prefactor": 15.3}]}]}, "competing_reactions": {"fastest_steps_of_each_reactant_and_ligand": {"CoCl2*": [{"step": "CoCl2* + Si* → CoCl* + SiCl*", "values": "as above"}, {"step": "CoCl2* → CoCl* + Cl*", "rev-vdW-DF2": [0.47, 0.65, 6.1, 7.3, 8.1], "r²SCAN+rVV10": [0.59, 0.76, 4.9, 6.3, 7.3], "optB88-vdW": [0.45, 0.64, 6.2, 7.4, 8.2], "RPBE": [0.29, 0.5, 7.6, 8.5, 9.2], "bonds_at_the_saddle": "Co–Cl 3.15 Å", "log10_prefactor": 13.0}, {"step": "CoCl2* + SiH3* → CoCl* + SiH3Cl*", "rev-vdW-DF2": [0.53, 0.93, 3.3, 5.1, 6.3], "r²SCAN+rVV10": [0.74, 1.13, 1.2, 3.3, 4.8], "optB88-vdW": [0.41, 0.82, 4.5, 6.1, 7.1], "RPBE": [0.33, 0.75, 5.2, 6.7, 7.6], "bonds_at_the_saddle": "Co–Cl 2.72 Å, Cl–Si 2.81 Å", "log10_prefactor": 13.2}, {"step": "CoCl2* → CoCl2(g)", "rev-vdW-DF2": [3.98, 3.98, -23.7, -16.4, -11.4], "r²SCAN+rVV10": [3.44, 3.44, -17.9, -11.7, -7.4], "optB88-vdW": [3.85, 3.85, -22.3, -15.3, -10.5], "RPBE": [2.61, 2.61, -9.1, -4.4, -1.1], "log10_prefactor": 18.5}], "SiH3CH3*": [{"step": "SiH3CH3* → SiH2CH3* + H*, with no saddle by assumption", "values": "as above"}, {"step": "SiH3CH3* → SiH2CH3* + H*", "rev-vdW-DF2": [-0.27, 0.2, 11.6, 11.9, 12.1], "r²SCAN+rVV10": [-0.32, 0.23, 11.3, 11.7, 12.0], "optB88-vdW": [-0.18, 0.23, 11.3, 11.6, 11.9], "RPBE": [-0.16, 0.22, 11.3, 11.7, 12.0], "bonds_at_the_saddle": "Si–H 2.55 Å", "log10_prefactor": 13.7}, {"step": "SiH3CH3* → SiH3CH3(g)", "rev-vdW-DF2": [1.22, 1.22, 3.9, 6.0, 7.5], "r²SCAN+rVV10": [1.47, 1.47, 1.2, 3.8, 5.6], "optB88-vdW": [1.11, 1.11, 5.0, 7.0, 8.3], "RPBE": [0.52, 0.52, 11.3, 12.2, 12.7], "log10_prefactor": 16.7}]}, "the_precursor_alone": {"about": "One dose and purge of the precursor on the clean face at 400 °C, in rev-vdW-DF2's simulation.", "gases_given_off_less_taken_up_per_nm2": {"[CoCl2]2(g)": -6.5, "SiCl4(g)": 6.0, "CoCl2(g)": -5.8, "Cl2(g)": 1.6, "SiCl2(g)": 1.5}, "left_on_each_nm2": {"CoCl2*": 3.7, "Co*": 0.12, "Cl*": 0.12}, "doubt": "For its gases to leave at 400 °C, the model's crowding has to weaken their binding: Cl2's by at least 1.8 eV. On a real face they may stay, or react in another way.", "one_of_its_routes": "[CoCl2]2(g) → 2 CoCl2*", "steps": [{"step": "[CoCl2]2(g) → 2 CoCl2*", "values": "as above"}]}, "by_thermodynamics": {"about": "Each reactant's most favourable overall reaction by itself or with the film, whatever its rate, among the calculated solids and this network's gases, by rev-vdW-DF2's free energy at 300 °C.", "CoCl2": {"reaction": "4 CoSi(s) + [CoCl2]2(g) → 3 Co2Si(s) + SiCl4(g)", "electronic energy, and free energy at 200, 300 and 400 °C with each gas at 1 bar, in eV": {"rev-vdW-DF2": [-3.64, -3.27, -3.19, -3.11], "r²SCAN+rVV10": [-2.62, -2.24, -2.16, -2.09], "optB88-vdW": [-3.65, -3.27, -3.19, -3.12], "RPBE": [-2.72, -2.35, -2.27, -2.19]}, "agreement": "The functionals agree on the sign at 300 °C, where they differ by up to 1.03 eV, or 38% of its mean size."}, "SiH3CH3": {"reaction": "SiH3CH3(g) → SiC(s) + 3 H2(g)", "electronic energy, and free energy at 200, 300 and 400 °C with each gas at 1 bar, in eV": {"rev-vdW-DF2": [-0.01, -1.2, -1.38, -1.57], "r²SCAN+rVV10": [0.08, -1.11, -1.29, -1.48], "optB88-vdW": [0.03, -1.17, -1.35, -1.53], "RPBE": [0.6, -0.59, -0.77, -0.96]}, "agreement": "The functionals agree on the sign at 300 °C, where they differ by up to 0.61 eV, or 51% of its mean size."}}, "decomposition_in_the_gas": {"method": "Single points in Gaussian bases in our DFT code, on PBE0-D3(BJ) structures, for the single steps that a search with the learned potential OrbMol-v2 found likeliest. Saddles have transition-state theory's rates, and bonds that break without one a ceiling, from rejoining at every collision. The rates are for 10 Pa of the vapour in 100 Pa of N2, and are forward ones alone, so less is lost where the products rejoin. Surfaces, chains and routes of several steps aren't counted, and can be far faster. Against 5 measured rates of silanes' and aluminium alkyls' eliminations at high pressure, the rates were off by a mean factor of 18.1 in ωB97M-V, 19.8 in PBE0-D3(BJ) and 86.0 in r²SCAN-D4. As free-energy barriers, in ωB97M-V, 8 differences between them of over 0.2 eV (0.68 on average) were 29% off, and 100% had the right sign. So ωB97M-V missed our pass mark (tenfold, with differences under 50% off and 85% right in sign). No transition metal's rate was checked, nor the slowing at low pressure. These rates aren't in the simulation.", "CoCl2": {"fastest_at_400_°C": "CoCl2 → CoCl + Cl", "doubts": ["The splitting of Co2Cl4 isn't counted as decomposition. In ωB97M-V, under 0.1% of the formula units in 10 Pa are single CoCl2 at 100 °C, and 99.2% at 400 °C. The total lacks their reactions with each other, and the oligomers' own channels."], "log10 of a ceiling on the calculated channels' forward rate per second at 200, 300 and 400 °C": {"ωB97M-V": [-34.8, -26.1, -20.5], "PBE0-D3(BJ)": [-35.9, -26.8, -21.1], "r²SCAN-D4": [-36.8, -27.6, -21.7], "ωB97M(2)": [-34.3, -25.6, -20.1], "CCSD(T)": [-36.7, -27.6, -21.9]}}, "SiH3CH3": {"fastest_at_400_°C": "SiH3CH3 → SiHCH3 + H2", "doubts": ["This molecule is one of the check's. At 915 °C and high pressure, ωB97M-V's rate for single molecules is 1.8 times too slow."], "log10 of the calculated channels' forward rate per second at 200, 300 and 400 °C": {"ωB97M-V": [-14.1, -9.2, -5.7], "PBE0-D3(BJ)": [-12.9, -8.2, -4.9], "r²SCAN-D4": [-12.6, -7.9, -4.7], "ωB97M(2)": [-15.1, -10.0, -6.4], "CCSD(T)": [-14.6, -9.5, -6.0]}}}}, "simulated_growth": {"about": "Simulated every 25 °C. Growth is the metal's atoms a nm² in the last cycle, and counts from 0.15. It's unlimited, as in chemical vapour deposition, if it's over 30 or if a dose of the precursor by itself still deposits over a quarter as much after 200 to 1,900 s of it, on the shared steps, which lack any traps or routes that this cycle's add. That deposit may then still be changing, by tenfold or more. What one reactant deposits otherwise is named at about that share, and etching is a net loss of the metal. Such rates assume an endless supply of gas. Self-limited growth needn't be saturated, since the cycle may clear the residues that stop a reactant by itself. A window is where growth is self-limited, the metal's share of the deposit is within 9 at.% of the film's, the precursor doesn't go on depositing with its residues, and no foreign solid is named. One is named only if it's favoured at the end of every dose (in unlimited growth, of the precursor's), among the elements and the incomplete set of compounds, nearly all binary, that were calculated. The face also has to hold over one atom a nm² of each of its foreign elements, even if only in whole ligands, so a solid may be favoured within a window too. Of several, the one that gains most for each of its atoms is named, though another may be more stable. Where the cycles swing, and no solid passes that test in all of them, one that passes it in over half of them is named. Wherever growth passed those tests as self-limited, up to five cycles were also run with the precursor's dose 100 times as long, and likewise with that of any co-reactant with Al or Zn. The precursor's part of a deposit is its metal, and that co-reactant's is all the rest. Unless that part was then under 4.5 atoms a nm², or under 7.5 times the usual growth, whole runs followed with the dose 10 and 100 times as long, and one that swings gives its mean. A rise from one length to the next is steep if each usual dose's length adds over 0.15 atoms a nm², and over a quarter of the usual growth. Growth doesn't count as self-limited where that part passes 45 atoms a nm² (80 for the precursor on a metal, with a co-reactant of Si or B, or with one of Al or Zn where the precursor alone deposits under 0.15) with or after a steep rise, even if it then levels off. Where the hundredfold dose gave under 45, but over 13.5 and over 22.5 times the usual growth, a dose 1,000 times as long was run too, which counts only if its own rise is steep. All those runs start from the clean face, which a longer dose can poison sooner, so a rise can be missed. The amounts are given up to 400 °C, and not for the further runs. All four functionals put every checked deposition from a halide, a carbonyl or RuO4 too far uphill, by about half of its enthalpy's mean size, so a lack of growth, or etching, may be false even where they agree.", "doubt": "For this halide the functionals may err downhill. rev-vdW-DF2's enthalpy of 1/2 [CoCl2]2(g) → Co(s) + Cl2(g) at 25 °C is 0.99 eV, 40% under ωB97M-V's 1.66 (which uses the metal's measured sublimation), and optB88-vdW's is near it. So their growth, above all by the precursor alone, may be false or begin too cold. Any metal from the precursor by itself grows at this compound face's rates, though it would soon cover the face, so such growth may be false. In rev-vdW-DF2 CoCl2's dose is over 10,000 times its vapour pressure at 50 to 225 °C, so it would probably just condense there. The model doesn't let it, so any growth there may be false. At 125 °C in rev-vdW-DF2 the cycles don't settle, but swing, and their mean is given. Such swings need the model's uniform layer, and may not be real. In rev-vdW-DF2 at 225 to 400 °C a dose converts or removes nearly all of the main solid in the one layer within reach, so with a deeper reach it might go on.", "rev-vdW-DF2": {"outcomes": {"50 to 100 °C": "no growth of CoSi, with solid C favoured", "125 to 150 °C": "self-limited growth, off the film's composition", "175 °C": "self-limited growth, off the film's composition, with solid SiC favoured", "200 °C": "self-limited growth, off the film's composition, with solid C favoured", "225 to 350 °C": "self-limited growth, off the film's composition, with solid C favoured; a dose converts or removes nearly all of the main solid within reach, so the amounts may depend on that assumed depth", "375 to 650 °C": "unlimited growth, off the film's composition, with solid C favoured; a dose converts or removes nearly all of the main solid within reach, so the amounts may depend on that assumed depth"}, "°C": [100, 150, 200, 250, 300, 350, 400], "Co in a cycle": [0.025, 1.5, 7.0, 12, 14, 22, 34], "Si in a cycle": [0.049, 2.9, 14, 23, 28, 44, 69], "Co from the precursor alone": [0, 0.017, 0, 0.021, 0.18, 2.0], "where_the_layer_swings_from_cycle_to_cycle_so_that_the_last_ones'_mean_is_given": "125 °C", "at_100_°C_where_the_cycles_give_no_growth": {"left_on_each_nm2": {"CoCl2*": 4.3, "SiCH3*": 1.6}, "most_limiting_step": "CoCl* → Co* + Cl*, in the dose and purge of SiH3CH3. Its barrier on the bare face is 0.80 eV. Made ten times faster both ways, it raises the growth a few cycles later from 0.025 to 0.15, the most of 16 tried that pile up no residue. Over the last 20 of 200 more cycles the mean growth is 0.11 with that haste, and 0.024 without. It makes a bare adatom, which real growth may not need."}}, "r²SCAN+rVV10": {"°C": [100, 150, 200, 250, 300, 350, 400], "Co in a cycle": [0], "Si in a cycle": [0], "Co from the precursor alone": [0, 0, 0.018, 0, 0.0068, 0], "atoms a nm² in a cycle with longer doses of CoCl2": {"200 °C": {"times as long": [100], "Co": [0.66, 5.5], "Si": [1.3, 11]}, "275 °C": {"times as long": [100], "Co": [5.2, 6.5], "Si": [13]}}, "earlier_cycles_that_did_grow_where_the_last_doesn't,_if_ten_or_more": {"225 °C": 42}, "at_175_°C_where_the_cycles_give_no_growth": {"left_on_each_nm2": {"Si*": 15, "CoCl2*": 3.9}, "most_limiting_step": "CoCl* → Co* + Cl*, in the dose and purge of SiH3CH3. Its barrier on the bare face is 0.92 eV. Made ten times faster both ways, it raises the growth a few cycles later from 0.065 to 0.23, the most of 14 tried that pile up no residue. Over the last 20 of 200 more cycles the mean growth is 0.23 with that haste, and 0.065 without. It makes a bare adatom, which real growth may not need."}}, "optB88-vdW": {"outcomes": {"50 to 75 °C": "no growth of CoSi, with solid C favoured", "100 °C": "self-limited growth, off the film's composition, with solid C favoured", "125 to 150 °C": "self-limited growth, off the film's composition", "175 to 200 °C": "self-limited growth, off the film's composition, with solid SiC favoured", "225 to 400 °C": "self-limited growth, off the film's composition, with solid C favoured; a dose converts or removes nearly all of the main solid within reach, so the amounts may depend on that assumed depth", "425 to 650 °C": "unlimited growth, off the film's composition, with solid C favoured; a dose converts or removes nearly all of the main solid within reach, so the amounts may depend on that assumed depth"}, "°C": [100, 150, 200, 250, 300, 350, 400], "Co in a cycle": [0.18, 7.5, 12, 28, 30], "Si in a cycle": [0.36, 15, 24, 35, 56, 60], "Co from the precursor alone": [0, 0.021, 0.009, 0.03, 0.013, 0.81], "at_75_°C_where_the_cycles_give_no_growth": {"left_on_each_nm2": {"SiCH3*": 5.8, "CoCl2*": 4.3}, "most_limiting_step": "The face is still slowly filling with Cl, of which the doses remove less than they bring."}}, "RPBE": {"outcomes": {"50 °C": "self-limited growth, off the film's composition, with solid C favoured", "75 °C": "self-limited growth, off the film's composition", "100 to 625 °C": "self-limited growth, off the film's composition; a dose converts or removes nearly all of the main solid within reach, so the amounts may depend on that assumed depth", "650 °C": "self-limited growth, off the film's composition, with solid C favoured; a dose converts or removes nearly all of the main solid within reach, so the amounts may depend on that assumed depth"}, "°C": [100, 150, 200, 250, 300, 350, 400], "Co in a cycle": [12, 14, 22, 25, 25, 24], "Si in a cycle": [23, 27, 36, 44, 49, 50, 48], "Co from the precursor alone": [0.011, 0, 0.0069, 0.024, 0, 0, 0]}, "rev-vdW-DF2, if every adsorbate crowds every other": {"50 to 200 °C": "no growth of CoSi", "225 to 250 °C": "self-limited growth, off the film's composition", "275 to 400 °C": "self-limited growth, off the film's composition; a dose converts or removes nearly all of the main solid within reach, so the amounts may depend on that assumed depth", "425 °C": "growth, off the film's composition; a dose converts or removes nearly all of the main solid within reach, so the amounts may depend on that assumed depth; the deposit rises steeply with a longer dose of CoCl2, to several layers", "450 to 650 °C": "unlimited growth, off the film's composition; a dose converts or removes nearly all of the main solid within reach, so the amounts may depend on that assumed depth"}, "rev-vdW-DF2, if a metal atom can join or leave the film with one halogen, as at a kink": {"50 to 75 °C": "no growth of CoSi, with solid C favoured", "100 °C": "self-limited growth, with solid C favoured", "125 to 275 °C": "self-limited growth, off the film's composition, with solid C favoured; a dose converts or removes nearly all of the main solid within reach, so the amounts may depend on that assumed depth", "300 to 650 °C": "unlimited growth, off the film's composition, with solid C favoured; a dose converts or removes nearly all of the main solid within reach, so the amounts may depend on that assumed depth"}}, "one_simulated_cycle": {"about": "Cycle 34 of rev-vdW-DF2's simulation at 250 °C, on each nm². Only the largest amounts are given.", "doses": [{"dose": "CoCl2", "gases_given_off_less_taken_up": {"SiCl2(g)": 6.1, "[CoCl2]2(g)": -6.0, "CoCl2(g)": 0.35, "SiCl4(g)": 0.028}, "left_after_its_purge": {"C2*": 5.8, "SiCl3*": 3.3, "CoCl2*": 0.58}, "change_in_solids": {"CoSi(s)": 16, "CoSi2(s)": -5.0, "Co2Si(s)": 0.31}}, {"dose": "SiH3CH3", "gases_given_off_less_taken_up": {"H2(g)": 66, "SiH3CH3(g)": -33, "C2H4(g)": 15, "SiCl3CH3(g)": 2.2, "SiHCl3(g)": 0.99, "SiCl2(g)": 0.79, "C2H2(g)": 0.33}, "left_after_its_purge": {"Si*": 15, "C2*": 5.8}, "change_in_solids": {"CoSi2(s)": 17, "CoSi(s)": -16, "Co2Si(s)": -0.31}}]}, "simulated_window_up_to_400_°C": {"rev-vdW-DF2": "none", "r²SCAN+rVV10": "none", "optB88-vdW": "none", "RPBE": "none", "agreement": "No functional has one.", "rev-vdW-DF2, if every adsorbate crowds every other": "none", "rev-vdW-DF2, if a metal atom can join or leave the film with one halogen, as at a kink": "none", "self-limited growth, without the window's other conditions": {"rev-vdW-DF2": "125 to 350 °C", "r²SCAN+rVV10": "200 and 275 to 400 °C", "optB88-vdW": "100 to 400 °C", "RPBE": "50 to 400 °C"}}}